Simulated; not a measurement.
{"formula": "Ce2YRu2", "space_group": "C2/c", "property": "Mössbauer parameters", "of": {"nucleus": "99Ru"}, "method": {"name": "r²SCAN", "program": "dft", "known_error": "In our tests its isomer shifts missed 11 measured ones by 0.06 mm/s on average, of a range of 1.9."}, "notes": ["The parameters are for atoms at rest. Velocities are for the γ ray of 89.4 keV. The coupling is eQVzz, for the excited level's tabulated quadrupole moment Q of +231 mb (Stone, IAEA, INDC(NDS)-0833, 2021).", "The isomer shift is against Ru metal, from the density at the nucleus by a straight line that is fitted to the measured shifts of 11 sites. Four of those are complex ions, which we calculated in salts of our own choice. We haven't compared this nucleus's calculated couplings with measured ones.", "Spin–orbit coupling is left out, which can move the gradients at and beside Ce. In our tests it moved some heavy elements' by next to nothing, and Bi's in Bi₂Se₃ by over half.", "Where the asymmetry is near 1, the signs and Vzz's axis say little.", "The remaining notes are on the crystal's structure and ground state.", "r²SCAN leaves the 4f electron of trivalent Ce at the Fermi level, which can make an insulator a metal. A partly filled 4f shell has several states in r²SCAN, and a calculation can end in one that is up to 0.1 eV per atom above the lowest."], "structure": {"cell": {"a": 9.155, "b": 7.895, "c": 6.334, "beta": 98.96}, "sites": [["Ce", "8f", 0.1657, 0.0598, 0.4477], ["Y", "4e", 0, 0.6293, 0.25], ["Ru", "8f", 0.1492, 0.2686, 0.1915]], "relaxed_in": "r²SCAN", "starting_structure": "a guess, made by putting other elements into another crystal's structure, and relaxing or resizing it with learned potentials"}, "values": {"sites": {"Ru": {"isomer_shift_mm_per_s": -0.08, "quadrupole_coupling_mm_per_s": 1.18, "Vzz_1e21_V_per_m2": 15.3, "asymmetry": 0.84, "Vzz_axis": "towards a neighbouring Ce"}}}, "ground_state": {"method": "r²SCAN", "program": "dft", "energy_above_hull_meV_per_atom": 12, "magnetic_order": "none"}, "notes_on_the_results": {"notes": ["By Löwdin's projections, Ru's d orbitals hold 7.36 electrons, and dxy + dx²−y² − (dxz + dyz)/2 − dz² is +0.10, with z along the axis of Vzz. These counts move charge from anions to cations, so they compare only between sites with like neighbours, and to about 0.03 electron. A positive imbalance makes Vzz more positive, but uneven p orbitals, which aren't counted, often outweigh it."]}, "run_times": {"this_property": ["r²SCAN single point with electric field gradients, 2 runs (10 atoms): 96 s (864 k-points) and 3.3 min (1,890 k-points) on 16 vCPUs (Intel Xeon).", "r²SCAN single point (10 atoms, 384 k-points): 81 s on 16 vCPUs (Intel Xeon).", "Together these used 1.7 vCPU-hours."]}}